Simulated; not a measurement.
{"material": "amorphous SiO₂/largely crystalline HfO₂ with an oxide layer of 75% Ga and 25% Y", "family": "dipole layers between amorphous silica and largely crystalline hafnia", "design": {"dopant": "Ga", "codopant": "Y", "share": 25}, "added_cations_1e14_per_cm2": {"Ga": 5.44, "Y": 1.81}, "method": "Learned potentials made this structure. NEP89 quenched the two films, and PET-MAD relaxed them, and then, with every mass set to 25 u, melted the middle of the stack at 5000 K, held it at 3200 K for 4.5 ps, cooled it to 1400 K in 9 ps and then to 100 K, and relaxed it. r²SCAN at 500 eV (PAW, Γ point, dipole correction) then relaxed it for up to 12 steps, towards 0.12 eV/Å. Atoms tagged 0 stayed where the potentials put them, and those tagged 2 moved as one body. The undoped stacks' and crystalline oxides' values were calculated beforehand in the DFT code, with the same PAW files. A threshold shift is the vacuum step of a blank, which is the same stack with a layer of HfO₂, less this stack's.", "check_against_measurements": "This method missed its check: for six elements, differences between mean shifts were 0.32 V off, where 0.25 was allowed and predicting no change gives 0.44. That supports a large change's direction, and not its size. The other quantities are unchecked. No measured shift was compared for Ga. Measured with Y alone, in other stacks: −0.14 V for 0.1 nm of its oxide, and −0.22 V for 0.7 nm (Zheng et al., IEEE Transactions on Electron Devices, 2022).", "limits": "There is no silicon channel, gate metal or fixed charge, and the layer was put at the interface by hand. The potentials have no explicit long-range electrostatics. PET-MAD's energies favour large dipoles more than r²SCAN's do, so it probably exaggerates differences between layers. The slab's free faces can set its gap. The melt's height is fixed by an assumed volume for each oxide, which the added thickness mostly repeats.", "note": "This is one small glass. Its step scatters from glass to glass by 0.6 to 1.2 V, depending on the layer, so only the mean of many is a prediction. A state's shares are as the DFT code divides it among the atoms, and another division would give other shares.", "zero_of_the_shifts": "The blank only adds HfO₂ to HfO₂, which should shift nothing, yet its vacuum step lies 0.26 ± 0.05 V from that of the stack with no layer, for an unknown cause. So the zero of these shifts is unsure by about that much, and those from the blank were mostly more negative than the measured ones. This layer's mean shift is negative from the blank and positive from the stack with no layer, so the calculation doesn't show which way it moves a threshold.", "threshold_shift_of_all_cells_V": {"mean": -0.03, "standard_error": 0.063, "cells": 128, "mean_from_the_stack_with_no_layer": 0.234}, "r2SCAN": {"vacuum_step_hafnia_less_silica_eV": -2.361, "slab_gap_eV": 3.846, "highest_filled_state_shares": {"O": 0.95, "Si": 0.04, "Hf": 0.0, "Ga": 0.0, "Y": 0.0}, "lowest_empty_state_shares": {"O": 0.55, "Si": 0.01, "Hf": 0.22, "Ga": 0.19, "Y": 0.02}, "threshold_shift_V": 0.585, "largest_force_left_eV_per_angstrom": 0.097, "dopants": {"Ga": {"effective_coordination_number": 3.9, "oxygen_bond_angstrom": 1.852, "share_of_its_oxygens_on_Si": 0.2, "share_of_its_oxygens_on_Hf": 0.7}, "Y": {"effective_coordination_number": 5.34, "oxygen_bond_angstrom": 2.267, "share_of_its_oxygens_on_Si": 0.33, "share_of_its_oxygens_on_Hf": 0.42}}, "Si_O_Si_bridges": 45, "oxygens_on_one_Si": 7, "O_O_bonds": 0}, "structure_from_the_learned_potentials": {"cell_angstrom": [10.5, 10.5, 29.0], "elements": "O O Si O Si Si Si O O O O Si O O O O O O O Si O Si O Si O Si Si O O Si O Si O O O O O Si O O Si O Si Si O O Si O O O O Si Si O O O Si O Si O O O O O O O O Si O Si Si O O O O O Hf O O Hf Hf Hf O O Hf O O O O O Hf O O Hf Hf Hf Hf O O O O O Hf O Hf O O O Hf O O O O O O O Hf Hf Hf Hf Hf O Hf Hf O O O O O O Hf O O Hf O O O Hf O O Hf O O O Ga O Y O O O O Ga Y O O O O Ga O Ga Ga O Ga O", "tags": "10101110010010010110101010010010010000111011101000000100111001110110001011212111111121122221121212111121122121122222111111212111111121111221111111111111111111111111", "positions_angstrom": [[3.587, 1.034, 9.834], [4.858, 1.587, 7.595], [4.834, 6.593, 9.512], [4.294, 5.002, 6.673], [0.111, 2.222, 11.621], [2.961, 1.364, 11.292], [3.272, 9.364, 13.172], [9.667, 4.363, 6.077], [8.791, 8.791, 8.221], [5.36, 4.358, 12.54], [9.619, 6.216, 7.741], [8.195, 3.984, 6.698], [4.137, 5.331, 10.302], [8.882, 0.385, 5.126], [7.023, 5.058, 6.342], [10.244, 2.939, 10.183], [2.601, 3.229, 5.861], [3.592, 2.821, 11.554], [7.714, 2.624, 10.529], [2.325, 1.642, 5.962], [3.264, 0.347, 12.517], [7.65, 1.052, 5.972], [3.973, 4.273, 15.136], [9.894, 7.629, 8.477], [6.651, 7.241, 13.217], [5.708, 5.776, 6.93], [1.197, 8.036, 6.201], [0.953, 6.289, 11.714], [0.794, 8.129, 7.799], [0.125, 5.529, 6.647], [5.482, 7.488, 10.729], [8.999, 10.402, 8.226], [2.305, 1.253, 7.565], [5.382, 8.069, 19.057], [0.942, 1.291, 5.22], [7.701, 0.554, 7.524], [5.988, 5.991, 8.517], [3.509, 1.893, 8.472], [7.013, 0.148, 11.494], [9.041, 6.619, 12.524], [4.016, 4.395, 11.653], [0.524, 9.231, 5.349], [7.987, 6.478, 13.714], [5.324, 7.543, 12.353], [0.431, 3.151, 12.868], [8.339, 3.732, 8.295], [2.284, 6.582, 12.716], [3.242, 3.494, 8.482], [4.696, 9.592, 7.038], [5.389, 7.23, 6.268], [7.774, 2.646, 5.919], [4.857, 0.524, 6.337], [4.173, 8.086, 6.946], [9.053, 5.098, 10.528], [3.883, 7.493, 8.44], [3.593, 0.827, 5.353], [8.814, 3.643, 9.851], [4.967, 9.115, 12.842], [9.931, 6.31, 11.207], [1.544, 5.079, 7.307], [6.196, 0.616, 5.438], [1.369, 1.312, 11.193], [2.698, 4.891, 12.457], [9.926, 7.463, 10.071], [0.556, 6.672, 5.58], [9.006, 0.408, 9.736], [4.034, 6.752, 12.832], [10.387, 0.167, 5.706], [2.803, 8.039, 6.085], [2.924, 4.26, 7.076], [8.179, 1.094, 10.96], [10.269, 0.291, 7.316], [5.114, 2.89, 20.611], [8.586, 1.135, 21.071], [6.189, 4.604, 22.05], [0.496, 1.002, 19.912], [1.914, 6.35, 23.027], [5.101, 6.324, 20.765], [1.887, 10.323, 17.256], [1.599, 6.372, 19.212], [5.708, 3.447, 14.274], [3.662, 1.243, 17.102], [7.434, 6.12, 19.387], [8.544, 8.046, 21.01], [9.599, 1.101, 22.805], [10.459, 2.085, 17.77], [7.75, 0.831, 17.28], [6.187, 1.103, 22.058], [8.385, 2.851, 23.152], [3.244, 8.102, 22.988], [7.077, 6.356, 21.432], [4.415, 9.8, 17.032], [7.193, 8.318, 17.229], [1.914, 9.847, 23.031], [4.235, 8.107, 21.136], [7.077, 2.852, 21.432], [1.533, 2.674, 19.253], [8.383, 6.346, 23.147], [9.944, 6.555, 18.521], [9.917, 9.604, 18.363], [8.18, 4.419, 17.25], [5.702, 1.684, 13.576], [9.601, 4.602, 22.792], [0.003, 4.614, 15.462], [6.621, 2.752, 17.496], [3.24, 1.099, 22.978], [0.162, 2.844, 22.089], [0.513, 4.425, 19.44], [7.077, 9.853, 21.435], [8.591, 4.597, 21.048], [2.619, 6.474, 21.127], [8.382, 9.847, 23.158], [0.162, 6.349, 22.091], [0.161, 9.847, 22.1], [6.186, 8.103, 22.059], [0.874, 4.597, 23.865], [4.125, 4.62, 21.103], [4.142, 1.146, 21.077], [6.052, 9.844, 18.255], [6.135, 6.737, 17.88], [3.678, 4.838, 17.072], [0.744, 8.105, 16.169], [9.599, 8.102, 22.801], [9.091, 0.968, 19.032], [3.242, 4.603, 22.977], [2.674, 8.129, 18.637], [1.916, 5.961, 17.13], [2.702, 9.771, 21.122], [5.619, 4.609, 17.699], [4.39, 6.836, 16.76], [2.877, 8.382, 16.555], [5.15, 9.942, 20.504], [0.874, 1.102, 23.874], [9.006, 4.793, 19.03], [5.162, 2.296, 16.161], [3.134, 9.249, 14.763], [2.214, 1.83, 15.516], [1.913, 2.848, 23.025], [0.873, 8.096, 23.872], [7.645, 9.98, 19.52], [1.565, 9.816, 19.307], [3.247, 5.038, 19.218], [5.455, 1.329, 18.43], [2.602, 2.874, 21.08], [9.505, 8.115, 19.431], [9.871, 0.368, 15.454], [9.116, 8.842, 16.123], [1.81, 6.237, 14.274], [3.016, 0.988, 19.234], [7.838, 2.804, 19.305], [0.723, 8.108, 20.112], [6.315, 0.033, 13.15], [1.842, 3.796, 14.244], [7.51, 4.957, 14.217], [2.261, 8.304, 12.486], [7.428, 10.056, 14.57], [2.767, 3.044, 17.705], [8.14, 1.002, 15.378], [7.62, 2.761, 15.404], [8.726, 4.329, 15.492], [0.765, 1.107, 16.339], [8.779, 6.985, 15.05], [0.642, 6.349, 15.687], [9.334, 1.306, 12.095]]}, "structure_after_r2SCAN": {"cell_angstrom": [10.5, 10.5, 29.0], "elements": "O O Si O Si Si Si O O O O Si O O O O O O O Si O Si O Si O Si Si O O Si O Si O O O O O Si O O Si O Si Si O O Si O O O O Si Si O O O Si O Si O O O O O O O O Si O Si Si O O O O O Hf O O Hf Hf Hf O O Hf O O O O O Hf O O Hf Hf Hf Hf O O O O O Hf O Hf O O O Hf O O O O O O O Hf Hf Hf Hf Hf O Hf Hf O O O O O O Hf O O Hf O O O Hf O O Hf O O O Ga O Y O O O O Ga Y O O O O Ga O Ga Ga O Ga O", "tags": "10101110010010010110101010010010010000111011101000000100111001110110001011212111111121122221121212111121122121122222111111212111111121111221111111111111111111111111", "positions_angstrom": [[3.608, 1.14, 9.89], [4.858, 1.587, 7.595], [4.852, 6.661, 9.481], [4.294, 5.002, 6.673], [0.082, 2.341, 11.597], [2.89, 1.563, 11.273], [3.2, 9.627, 13.088], [9.667, 4.363, 6.077], [8.791, 8.791, 8.221], [5.284, 4.6, 12.432], [9.619, 6.216, 7.741], [8.195, 3.984, 6.698], [4.043, 5.471, 10.23], [8.882, 0.385, 5.126], [7.023, 5.058, 6.342], [10.215, 3.062, 10.17], [2.601, 3.229, 5.861], [3.436, 3.048, 11.534], [7.692, 2.712, 10.532], [2.325, 1.642, 5.962], [3.168, 0.652, 12.574], [7.65, 1.052, 5.972], [3.91, 4.68, 15.041], [9.894, 7.629, 8.477], [6.539, 7.655, 13.191], [5.708, 5.776, 6.93], [1.197, 8.036, 6.201], [0.817, 6.48, 11.854], [0.794, 8.129, 7.799], [0.125, 5.529, 6.647], [5.494, 7.61, 10.658], [8.999, 10.402, 8.226], [2.305, 1.253, 7.565], [5.346, 8.61, 18.92], [0.942, 1.291, 5.22], [7.701, 0.554, 7.524], [5.988, 5.991, 8.517], [3.509, 1.893, 8.472], [6.991, 0.262, 11.471], [8.859, 6.872, 12.423], [3.917, 4.596, 11.59], [0.524, 9.231, 5.349], [7.856, 6.857, 13.643], [5.25, 7.838, 12.246], [0.424, 3.291, 12.827], [8.339, 3.732, 8.295], [2.239, 6.867, 12.681], [3.242, 3.494, 8.482], [4.696, 9.592, 7.038], [5.389, 7.23, 6.268], [7.774, 2.646, 5.919], [4.857, 0.524, 6.337], [4.173, 8.086, 6.946], [8.999, 5.192, 10.559], [3.883, 7.493, 8.44], [3.593, 0.827, 5.353], [8.778, 3.74, 9.853], [4.862, 9.418, 12.668], [9.845, 6.437, 11.223], [1.544, 5.079, 7.307], [6.196, 0.616, 5.438], [1.313, 1.426, 11.108], [2.651, 5.174, 12.413], [9.952, 7.531, 10.058], [0.556, 6.672, 5.58], [9.0, 0.459, 9.726], [3.973, 7.048, 12.745], [10.387, 0.167, 5.706], [2.803, 8.039, 6.085], [2.924, 4.26, 7.076], [8.175, 1.179, 10.925], [10.269, 0.291, 7.316], [5.044, 3.467, 20.467], [8.514, 1.698, 20.932], [6.111, 5.181, 21.906], [0.42, 1.573, 19.792], [1.836, 6.928, 22.883], [5.02, 6.895, 20.629], [1.8, 10.788, 17.152], [1.519, 6.916, 19.116], [5.659, 3.795, 14.191], [3.58, 1.746, 16.982], [7.355, 6.661, 19.256], [8.469, 8.609, 20.866], [9.521, 1.679, 22.661], [10.408, 2.602, 17.62], [7.657, 1.357, 17.18], [6.109, 1.681, 21.914], [8.307, 3.429, 23.008], [3.166, 8.679, 22.844], [6.999, 6.933, 21.288], [4.327, 10.315, 16.935], [7.145, 8.847, 17.103], [1.836, 10.425, 22.887], [4.152, 8.679, 20.962], [7.0, 3.43, 21.288], [1.468, 3.242, 19.098], [8.305, 6.923, 23.003], [9.857, 7.111, 18.387], [9.847, 10.162, 18.24], [8.103, 4.944, 17.132], [5.706, 2.002, 13.526], [9.523, 5.179, 22.648], [-0.068, 5.071, 15.343], [6.541, 3.272, 17.395], [3.162, 1.677, 22.834], [0.085, 3.421, 21.945], [0.424, 4.978, 19.305], [7.0, 10.431, 21.291], [8.517, 5.168, 20.912], [2.541, 7.024, 20.995], [8.305, 10.425, 23.014], [0.084, 6.926, 21.947], [0.083, 10.425, 21.956], [6.109, 8.681, 21.915], [0.796, 5.174, 23.721], [4.048, 5.19, 20.966], [4.071, 1.723, 20.924], [5.992, 10.388, 18.109], [6.08, 7.28, 17.737], [3.625, 5.36, 16.923], [0.652, 8.568, 16.015], [9.521, 8.679, 22.657], [9.026, 1.512, 18.897], [3.164, 5.181, 22.833], [2.642, 8.67, 18.607], [1.87, 6.546, 17.046], [2.627, 10.362, 20.993], [5.541, 5.13, 17.565], [4.33, 7.351, 16.659], [2.786, 8.834, 16.497], [5.074, 10.507, 20.355], [0.796, 1.679, 23.73], [8.926, 5.348, 18.898], [5.118, 2.748, 16.053], [3.114, 9.516, 14.677], [2.166, 2.234, 15.414], [1.835, 3.426, 22.881], [0.795, 8.673, 23.728], [7.576, 10.536, 19.394], [1.475, 10.369, 19.203], [3.155, 5.556, 19.095], [5.375, 1.865, 18.341], [2.528, 3.436, 20.939], [9.423, 8.676, 19.285], [9.774, 0.839, 15.355], [9.037, 9.289, 15.943], [1.852, 6.586, 14.269], [2.926, 1.552, 19.085], [7.759, 3.362, 19.187], [0.63, 8.662, 20.002], [6.23, 0.32, 13.088], [1.758, 4.14, 14.172], [7.361, 5.36, 14.158], [2.18, 8.575, 12.401], [7.358, 10.444, 14.538], [2.678, 3.584, 17.535], [8.036, 1.45, 15.277], [7.574, 3.216, 15.315], [8.653, 4.8, 15.394], [0.682, 1.55, 16.225], [8.667, 7.385, 14.954], [0.602, 6.797, 15.579], [9.316, 1.418, 12.075]]}, "run_times": ["melt and quench of 2 cells with the learned potential PET-MAD, 64 runs (164 atoms): 2,656 to 9,174 s each on 4 vCPUs (AMD EPYC, Intel Xeon).", "r²SCAN relaxation, 128 runs (164 atoms): 116 to 869 s each on 16 vCPUs (AMD EPYC, Intel Xeon).", "HSE06 single point, 4 runs (164 atoms): 796 to 1,583 s each on 16 vCPUs (Intel Xeon)."]}